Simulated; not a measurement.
{"formula": "ScNiGa", "space_group": "Pnma", "property": "optical response and colour of a metal", "method": {"name": "r²SCAN", "program": "dft", "known_error": "In our tests on 21 metals, its reflectance near 633 nm missed the measured one by 4 percentage points in the median, but by 19 to 28 in copper, TiN and AuAl₂, and in an earlier test by 38 in VN."}, "notes": ["The spectrum is that of independent particles, without local fields or spin–orbit coupling. The free electrons' damping isn't calculated, but taken as 0.1 eV. The transitions between bands are smeared by 0.1 eV, and their lifetimes, which would smooth peaks and dips, are left out.", "A reflectance is a flat surface's at normal incidence, and the colour is that of its mirror reflection in daylight. They and ε are means over polarisations. The film is free-standing and has that mean ε, and the sunlight is AM1.5G. The sphere is far smaller than the wavelength, and a value for a range is a mean over photon energy.", "The lowest plasmon is taken as the first energy at which ε₁ rises through zero with an ε₂ under 2, or under 5 if that zero is sharp. The strongest peak of energy loss can lie far higher."], "caution": "The crystal's structure or ground state is in some doubt; see the notes after the results.", "structure": {"cell": {"a": 6.308, "b": 4.135, "c": 7.144}, "sites": [["Sc", "4c", 0.0147, 0.25, 0.199], ["Ni", "4c", 0.2769, 0.25, 0.9027], ["Ga", "4c", 0.1794, 0.25, 0.5754]], "relaxed_in": "r²SCAN", "starting_structure": "a calculated one from the Open Quantum Materials Database"}, "values": {"unscreened_plasma_energy_of_free_electrons_eV": 4.17, "least_unscreened_plasma_energy_over_polarisations_eV": 3.04, "polarisation_of_plasmon_and_onset": "along a", "lowest_plasmon_eV": 6.39, "interband_onset_eV": null, "reflectance_percent": {"450 nm": 51, "550 nm": 53, "633 nm": 54, "650 nm": 54}, "permittivity_at_633_nm": {"ε1": -0.29, "ε2": 20}, "interband_ε2": {"0.5 eV": 85, "0.75 eV": 43, "1 eV": 24, "1.25 eV": 20, "1.5 eV": 18, "2 eV": 20, "3 eV": 11, "5 eV": 9.2}, "plasmonic_quality_−ε1/ε2_at_633_nm": 0.01, "colour_CIELAB": {"L*": 78, "a*": 0, "b*": 2, "C*": 2}, "sunlight_absorbed_by_an_opaque_piece_percent": 41, "daylight_through_a_10_nm_film_percent": 25, "width_of_hyperbolic_range_eV": 0.0, "absorption_of_a_small_sphere_in_water_um2_per_um3": {"400 to 700 nm": 17, "700 to 1350 nm": 6.5}, "mean_interband_ε2_from_800_to_2500_nm": 33}, "ground_state": {"method": "r²SCAN", "program": "dft", "energy_above_hull_meV_per_atom": 0, "magnetic_order": "none"}, "notes_on_the_results": {"notes": ["The free electrons' plasma energy is 4.17 eV (4.9 along a, 4.4 along b and 3.0 along c). The plasmon is given for light polarised along a, where the crystal conducts best. With the transitions between bands, the lowest plasmon lies at 6.39 eV, where that polarisation's ε₁ rises through zero and ε₂, with the free electrons' part, is 3.4. With such a loss a zero counts only if its width is under a fifth of its energy, and this one's is 1.21 eV. By axis, the lowest plasmons are: 6.39 eV along a, none under 8 eV (a zero at 2.23 eV is too damped) along b and none under 8 eV (a zero at 1.25 eV is too damped) along c.", "Up to 8 eV, the mean ε₂ of the transitions between bands has local peaks of 9.2 at 5.0 eV and 6.4 at 7.1 eV. For light polarised along a, the ε₂ of the transitions between bands is already over 1 at 0.3 eV, the lowest energy that is looked at, so no onset is given. A clear window, in which it stays under 1 just above the plasmon, is looked for only where the plasmon lies under 5 eV.", "At 633 nm, by axis, ε is −2.1 + 17i along a, −0.90 + 13i along b and 2.1 + 30i along c. Depending on the polarisation, it reflects 54% along a, 48% along b and 59% along c, a contrast of 11 points.", "The absorption of a small sphere of it in water has no strong, clear peak between 0.5 and 5 eV, but rises to 55 μm² per μm³ by 5 eV. The sphere's plasmon needs ε₁ near −3.5 and a small ε₂.", "From 4.12 eV to 5.00 eV, ε₁ is negative for one polarisation and positive for another, and that is the widest of several such stretches. But to count as hyperbolic it has to be larger in size than ε₂ in both, and no such range is 0.05 eV wide. Within that stretch it comes nearest at 4.41 eV, where ε is −1.8 + 7.5i along a, 1.9 + 7.7i along b and −1.1 + 7.4i along c.", "The remaining notes are on the crystal's structure and ground state.", "Learned potentials relaxed some other structures of this formula and put them higher, and DFT didn't calculate them, so one may still be lower."]}, "run_times": {"this_property": ["r²SCAN single point with independent-particle optics (12 atoms, 320 k-points, 97 empty bands): 81 min on 4 vCPUs (Intel Xeon)."]}}